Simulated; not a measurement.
{"formula": "Al2SbAs", "space_group": "P-4m2", "property": "self-trapping of a carrier as a small polaron", "of": {"carrier": "electron"}, "method": {"name": "r²SCAN+rVV10 supercell at one k-point, searched from several distortions in PBEsol, with the carrier's self-interaction avoided by taking its energy from an orbital of the distorted, neutral cell and its forces from a run with a twentieth of it", "program": "VASP 6.6.1, with our DFT code for the permittivities", "known_error": "In 34 cases in oxides and halides, of which only three were free holes, it agreed with measurement on whether a carrier traps itself."}, "notes": ["A starting distortion around a single atom was calculated for Al, and for no other element.", "The values leave out spin–orbit coupling.", "The remaining notes are on the crystal's structure and ground state.", "Without spin–orbit coupling, a narrow gap in r²SCAN+rVV10 of a compound of Sb, Te, Hg or Tl can be too wide as well as too narrow.", "With spin–orbit coupling a gap in r²SCAN+rVV10 is usually too narrow, so it needn't be nearer the real one than the gap without."], "structure": {"cell": {"a": 4.177, "c": 5.92}, "sites": [["Al", "2g", 0, 0.5, 0.2692], ["Sb", "1a", 0, 0, 0], ["As", "1c", 0.5, 0.5, 0.5]], "relaxed_in": "r²SCAN+rVV10", "starting_structure": "an ordered model of a disordered alloy, made by putting other elements into a structure from the Materials Project or the Crystallography Open Database and relaxing it with the learned potential PET-OMat"}, "values": {"trapping_energy_eV": 0.0}, "ground_state": {"method": "r²SCAN+rVV10", "program": "our DFT code", "energy_above_hull_meV_per_atom": 37, "magnetic_order": "none"}, "repeats": [{"of": "the study of self-trapping", "report": ["Self-trapping wasn't repeated, since no localised state was found."]}], "notes_on_the_results": {"notes": ["The supercell has 48 atoms, and its images lie 11.1 Å apart. In that cell, at one mean-value k-point, away from Γ, VASP relaxed two starting distortions with PBEsol, in which none bound the electron, and then the likeliest of them with r²SCAN+rVV10. In r²SCAN+rVV10, at that k-point, the undistorted cell's lowest empty orbital is 52% on Al, 37% on As and 11% on Sb, counting only what lies within spheres about the atoms, which would miss much of it if it is s-like.", "No self-trapped electron was found. From the likeliest starting structure it spread too far to count as localised in both functionals, even when the forces that it exerts on the atoms were artificially increased. So the trapping energy is given as 0. A large polaron, wider than the cell, isn't ruled out."]}, "run_times": {"this_property": ["Our DFT code, r²SCAN single point, 2 runs (4 atoms): 5 s (96 k-points) and 9 s (392 k-points) on 4 vCPUs (AMD EPYC).", "Our DFT code, r²SCAN single point with band energies, 2 runs (4 atoms, 96 k-points): 5 s (bands at 78 k-points) and 5 s (bands at 14 k-points) on 4 vCPUs (AMD EPYC).", "Our DFT code, r²SCAN DFPT Γ-point phonons, permittivity and Born charges with their ground state (4 atoms, 216 k-points, 1,000-point k-mesh for the density and further k-points of its own for the field's response): 54 s on 4 vCPUs (AMD EPYC)."]}}